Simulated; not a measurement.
{"formula": "Sr2Au2Sb", "space_group": "C2/m", "property": "electric field gradients and quadrupole couplings", "method": {"name": "r²SCAN+rVV10", "program": "dft", "known_error": "These runs use's own PAW data, which differ from the ground state's."}, "notes": ["The gradients are for atoms at rest. Vzz is the tensor's principal value of largest size. A coupling is the size of eQVzz/h, for the isotope's tabulated quadrupole moment Q (Stone, IAEA, INDC(NDS)-0833, 2021). A site's number counts its element's sites in the structure's order.", "Spin–orbit coupling is left out, which can move the gradients at and beside Au and Sb. In our tests it moved some heavy elements' by next to nothing, and Bi's in Bi₂Se₃ by over half."], "caution": "Some of these results are doubtful; see the notes after them.", "structure": {"cell": {"a": 11.661, "b": 4.574, "c": 12.141, "beta": 117.43}, "sites": [["Sr", "4i", 0.0482, 0, 0.3622], ["Sr", "4i", 0.1941, 0, 0.1005], ["Au", "4i", 0.3726, 0, 0.4153], ["Au", "4i", 0.4738, 0, 0.1062], ["Sb", "4i", 0.2645, 0, 0.6833]], "relaxed_in": "r²SCAN+rVV10", "starting_structure": "a calculated one from the Alexandria database"}, "values": {"sites": {"Sr1": {"Vzz_1e21_V_per_m2": 3.54, "asymmetry": 0.36, "isotope": "87Sr", "quadrupole_coupling_size_MHz": 26.1, "highest_NQR_line_MHz": 4.3}, "Sr2": {"Vzz_1e21_V_per_m2": 2.94, "asymmetry": 0.13, "isotope": "87Sr", "quadrupole_coupling_size_MHz": 21.7, "highest_NQR_line_MHz": 3.61}, "Au1": {"Vzz_1e21_V_per_m2": 47.0, "asymmetry": 0.04, "Vzz_axis": "at 89° to its shortest bond (to Au)", "isotope": "197Au", "quadrupole_coupling_size_MHz": 622, "highest_NQR_line_MHz": 311}, "Au2": {"Vzz_1e21_V_per_m2": -24.1, "asymmetry": 0.55, "Vzz_axis": "towards a neighbouring Sb", "isotope": "197Au", "quadrupole_coupling_size_MHz": 319, "highest_NQR_line_MHz": 167}, "Sb": {"Vzz_1e21_V_per_m2": -16.0, "asymmetry": 0.49, "isotope": "121Sb", "quadrupole_coupling_size_MHz": 210, "highest_NQR_line_MHz": 60.3}}}, "ground_state": {"method": "r²SCAN+rVV10", "program": "dft", "energy_above_hull_meV_per_atom": 96, "magnetic_order": "none"}, "notes_on_the_results": {"notes": ["By Löwdin's projections in the DFT code, Au1's d orbitals hold 9.68 electrons, and dxy + dx²−y² − (dxz + dyz)/2 − dz² is −0.04, with z along the axis of Vzz; Au2's d orbitals hold 9.72 electrons, and dxy + dx²−y² − (dxz + dyz)/2 − dz² is +0.03, with z along the axis of Vzz. These counts move charge from anions to cations, so they compare only between sites with like neighbours, and to about 0.03 electron. A positive imbalance makes Vzz more positive, but uneven p orbitals, which aren't counted, often outweigh it.", "The gradient at Au1 and Au2 is less sure than the known error says. Those of linear gold(I) were 11 to 38% too small, and those of square-planar gold(III) up to 1.9 mm/s off, most of all where the measured one is near zero.", "At Sr1, Sr2 and Sb, a coarser mesh of k-points may change the gradient by up to a quarter, or by 0.04 × 10²¹ V/m² where it is small."]}, "run_times": {"this_property": ["r²SCAN+rVV10 single point with electric field gradients (10 atoms, 1,512 k-points): 38 s on 16 vCPUs (Intel Xeon).", "r²SCAN+rVV10 single point with electric field gradients on a coarser k-mesh as a check (10 atoms, 800 k-points): 37 s on 16 vCPUs (Intel Xeon).", "r²SCAN+rVV10 single point (10 atoms, 384 k-points): 38 s on 16 vCPUs (Intel Xeon).", "Together these used 30 vCPU-minutes."]}}